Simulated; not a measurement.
{"formula": "SrZnO2", "space_group": "Pna2_1", "property": "orbital make-up of the electronic states", "method": {"name": "r²SCAN, with Löwdin's projections of the states", "program": "our DFT code", "known_error": "In our tests on 61 crystals, our DFT code and VASP agreed within 0.05 eV on a centre and 1 point on a share nine times in ten, but another choice of orbitals often changes a share by 10 to 60% of itself, and typically moves a centre by 0.1 eV, or by 0.3 for an early metal's d and 0.7 for a metal's p."}, "notes": ["Our DFT code projects the states on free atoms' orbitals, made orthogonal by Löwdin's method, and our own script averages over energy, so counts and shares are approximate.", "A shell's centre is the mean energy of the middle 80% of its filled states, over all its element's atoms, and its marks are the means around their 10% and 90% points. Its count includes its share of the bonds, so a formally empty shell has one too.", "What a shell has below the lowest energy that is counted, as in the 2s bands of N, O and F, is left out, so its count can be short.", "In our tests against measurement (in arXiv:1505.05245 and arXiv:2007.11150), r²SCAN put the d states of Zn and Cd 1.6 to 3.2 eV too high.", "Energies are from the valence-band top, and states are counted down to −12 eV, or −17 for Zn 3d. A shell may have gaps between its marks, so its centre is a mean and needn't be a level. Weight in a distant band can pull a mark far out, and the centre too.", "The shares of the highest filled and the lowest empty state are means over any states that are degenerate with them. Those within 0.3 eV can differ, since a flatter band nearby can outweigh that state.", "The empty d shell of Sr is projected on for the shares, and not for the counts.", "The d shell of Sr is wide enough to take in part of the neighbours' states, so its weight in the filled states can be too high.", "The remaining notes are on the crystal's structure and ground state.", "The gap of an oxide of Zn, Cd, In or tetravalent Sn in r²SCAN is often half the real one."], "caution": "Some of these results are doubtful; see the notes after them.", "structure": {"cell": {"a": 6.274, "b": 7.218, "c": 5.542}, "sites": [["Sr", "4a", 0.1265, 0.1138, 0], ["Zn", "4a", 0.0728, 0.6309, 0.013], ["O", "4a", 0.0185, 0.5996, 0.3608], ["O", "4a", 0.1132, 0.1506, 0.4434]], "relaxed_in": "r²SCAN", "starting_structure": "a calculated one from the Alexandria database"}, "values": {"filled_shells": {"Zn 3d": {"electrons_per_atom": 9.9, "centre_eV": -4.31, "lower_mark_eV": -5.0, "upper_mark_eV": -1.9}, "O 2p": {"electrons_per_atom": 5.4, "centre_eV": -1.67, "lower_mark_eV": -4.5, "upper_mark_eV": -0.3}}, "shares_within_0.3_eV_of_the_valence_band_top_percent": {"O 2p": 78, "Zn 3d": 16, "Sr 4d": 3, "the rest": 3}, "shares_within_0.3_eV_of_the_conduction_band_bottom_percent": {"O 2p": 7, "Sr 4d": 1, "the rest": 91}, "shares_of_the_highest_filled_state_percent": {"O 2p": 77, "Zn 3d": 17, "Sr 4d": 5, "the rest": 2}, "shares_of_the_lowest_empty_state_percent": {"O 2p": 4, "Sr 4d": 1, "the rest": 95}}, "ground_state": {"method": "r²SCAN", "program": "our DFT code", "energy_above_hull_meV_per_atom": 87, "magnetic_order": "none"}, "notes_on_the_results": {"notes": ["The rest of the states lies in shells that aren't named, such as most elements' outer s, or in no orbital, as between the atoms. At the conduction-band bottom it is so large that the named shells are a poor description. Most metals' empty p shells aren't projected on, so their neighbours' counts and shares take in part of that weight.", "The remaining notes are on the crystal's structure and ground state.", "The crystal lies 87 meV per atom above another structure of this formula, a measured one (COD 1540012) in space group Pnma."]}, "run_times": {"this_property": ["Our DFT code, r²SCAN single point with density of states, 2 runs (16 atoms, 80 k-points, 720-point k-mesh for the density of states): 44 to 49 s each on 16 vCPUs (AMD EPYC).", "Of these, the runs added for the analysis of the shells (methods run: r²SCAN) used 13 vCPU-minutes.", "Of these, the runs added for the analysis of the band edges (methods run: r²SCAN) used 12 vCPU-minutes.", "A calculation may also rest on runs that weren't added for it."]}}